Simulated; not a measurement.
{"what": "The passage of one H atom through monolayer h-BN with a 21.8° tilt boundary of pentagons and heptagons, with N–N bonds.", "series": ["Non-metal atoms through monolayer h-BN with a 21.8° tilt boundary of pentagons and heptagons, with N–N bonds (the atom changes)", "H atoms through openings in monolayer h-BN (the opening changes)"], "method": "Plane-wave PAW DFT in VASP 6.6.1, with Gaussian smearing of 0.01 eV, and a correction of the energy for the cell's dipole. Structures, and every value that names no other method, are from r²SCAN+rVV10 on Γ alone, at its own lattice constant. Structures, paths and vibrations are on quicker settings (450 eV, coarser grids and softer datasets), and the values under energies are single points at 500 eV. At each minimum and top the next lower total moment was tried too. So was the next higher, if the free guest and the empty sheet have that much, if moments were opposed, or if the gap for turning a spin was under 1.2 eV. Where a low-lying state had two or more unpaired electrons on separate atoms, one start with those opposed was tried as well. The values of HSE06+D3(BJ), rev-vdW-DF2, RPBE+D3(0) are single points at those structures, from r²SCAN+rVV10's lowest spin state and any of another total within 0.4 eV, and not their own minima or saddles. D3 is added by the library dftd3, with no three-body term. The periodic cell is neutral, with one guest, and the sheet free-standing, with no substrate or field. Spin is collinear, with no spin–orbit coupling. Energies are static, with no zero-point or thermal terms, except where they say so.", "search": "The learned potential PET-MAD-S 1.6 proposed the structures: it dropped the atom on up to ten spots of each face (or of one, where they're alike) and put it at 16 random places in the sheet, all within 2.3 Å of the defect's middle, and relaxed 5 ways through, of which 1 had its minima relaxed in DFT. The minima and tops given here were then relaxed in r²SCAN+rVV10, with every atom free and the cell fixed, by our own optimiser. A hop's images were roughly relaxed across it, each with a spring to its proposed place, and its saddle was then converged with no spring. A saddle's order was tested only in the guest's own vibrations. The atom was also dropped into the widest channel in r²SCAN+rVV10 itself, and straight over the potential's best landing if that lay within the sheet and no other drop had reached it. The potential disfavours an unbonded atom, so DFT also tried it in the widest straight channel, which promised no lower way. The path is the lowest over all those hops, which may be joined through copies by symmetry. Hops that looked far lower than the highest weren't climbed. No path was tried on which the atom stays behind in place of one of the sheet's, or carries one away, so a lower route may exist.", "lab_check": "This kind missed its only measured barrier: r²SCAN+rVV10 gives 4.2 eV for H through flat graphene, four times the 1.0 eV that one lab infers for it (Sun et al., arXiv:1912.09220), perhaps of another process. H's binding to graphene is within 3% of a value inferred from its lifetime on graphite, and Si's bond in graphene's vacancy within 4% of its imaged length. Six of seven observed sites or moments are right. The exception is H on h-BN, which is seen on B in a thin film, and here rests unbonded. Nothing is checked for the chalcogenides, or for a barrier at a defect.", "known_errors": "The search can miss a lower path or minimum. Two random cases that were searched again, harder and from another seed, gave the same within 1 meV, which is too few to say how often. The cell's size is still untested for atoms. The other functionals are at the main one's lattice constant, so part of their spread is strain. In graphene and h-BN, RPBE gains about 0.8 eV for each Å by which the sheet's bonds lengthen in all, which can be most of a low barrier, and rev-vdW-DF2 a third of that. ", "definitions": "A minimum counts if the guest has pulled none of the sheet's atoms from its place and lies within 3.1 Å of the defect's axis, or else only where no other was found. A landing is the lowest such one that an atom dropped from that side relaxed into, which can lie within the sheet, or any lower one on the paths at over 0.5 Å from the middle on that side, if the way from there has the same top. A barrier is the path's top over that landing, so it leaves out the energy to get away again afterwards. The binding energy is the free atom's and the empty sheet's, less that of the deepest minimum that counts, which needn't lie on the path. A height is over the sheet's middle plane, as that lies about the atom. ", "empty_sheet": {"cell": "B48N48", "lattice_constant_A": 2.498, "faces_are_alike": false, "widest_straight_channel_radius_to_the_nuclei_A": 1.57, "buckling_A": 2.19, "cell_moment_muB": 0, "gap_between_the_cells_levels_at_Γ_eV": {"r²SCAN+rVV10": 3.36, "HSE06+D3(BJ)": 4.17}, "about": "The cell holds two opposed boundaries, 9.7 Å apart. Its sides were relaxed beforehand in another program (our DFT code), and scaled to this lattice constant. The second boundary has the other element's like bonds, and the gap can be its."}, "free_atom_moment_muB": {"r²SCAN+rVV10": 1.0, "HSE06+D3(BJ)": 1.0, "rev-vdW-DF2": 1.0, "RPBE+D3(0)": 1.0}, "outcome": "A trap lies on the path, out of which the atom has to climb about 1.5 eV in r²SCAN+rVV10, more than the barrier from above. The highest hop stays outside the sheet, on one face, so the crossing itself is easier than the barrier. In r²SCAN+rVV10 the top lies 0.7 eV over the free atom, so a landed atom leaves the sheet more easily than it passes, unless leaving has as high a barrier, which wasn't calculated.", "energies": {"barrier_from_above_eV": {"r²SCAN+rVV10": 1.07, "HSE06+D3(BJ)": 1.06, "rev-vdW-DF2": 1.05, "RPBE+D3(0)": 1.2}, "binding_energy_eV": {"r²SCAN+rVV10": 1.31, "HSE06+D3(BJ)": 1.0, "rev-vdW-DF2": 1.25, "RPBE+D3(0)": 1.35}, "top_over_the_free_atom_eV": {"r²SCAN+rVV10": 0.69, "HSE06+D3(BJ)": 0.86, "rev-vdW-DF2": 0.49, "RPBE+D3(0)": 0.71}, "top_over_the_deepest_minimum_eV": {"r²SCAN+rVV10": 1.99, "HSE06+D3(BJ)": 1.86, "rev-vdW-DF2": 1.74, "RPBE+D3(0)": 2.06}, "deepest_minimum_over_half_a_molecule_of_H₂_eV": {"r²SCAN+rVV10": 1.02, "HSE06+D3(BJ)": 1.26, "rev-vdW-DF2": 1.18, "RPBE+D3(0)": 0.93}, "top_over_half_a_molecule_of_H₂_eV": {"r²SCAN+rVV10": 3.02, "HSE06+D3(BJ)": 3.12, "rev-vdW-DF2": 2.91, "RPBE+D3(0)": 2.99}, "deepest_minimum_over_an_adatom_on_the_perfect_sheet_eV": {"r²SCAN+rVV10": -1.24, "HSE06+D3(BJ)": -0.97, "rev-vdW-DF2": -1.17, "RPBE+D3(0)": -1.31}, "top_over_an_adatom_on_the_perfect_sheet_eV": {"r²SCAN+rVV10": 0.76, "HSE06+D3(BJ)": 0.89, "rev-vdW-DF2": 0.56, "RPBE+D3(0)": 0.76}}, "the_guest's_vibrations_per_cm": {"about": "Harmonic, and negative where imaginary. The sheet is held still, so the top's lowest, which is taken as the one along the path, can be real. Those under about 100, or 200 for H, are within the noise.", "at_the_landing_from_above": [928, 937, 2027], "at_the_top": [-430, 761, 997]}, "what_zero_point_energy_would_add_to_the_barrier_eV": -0.13, "landing_from_above": {"height_A": 1.59, "nearest_neighbours_A": {"B": [1.26]}, "moment_in_the_guest's_paw_sphere_muB": 0.08, "guest_bader_charge_e": -0.5, "largest_move_of_a_sheet_atom_A": 0.52, "cell_moment_muB": {"r²SCAN+rVV10": 1.0, "HSE06+D3(BJ)": 1.0, "rev-vdW-DF2": 1.0, "RPBE+D3(0)": 1.0}, "gap_between_the_cells_levels_at_Γ_eV": {"r²SCAN+rVV10": 0.94, "HSE06+D3(BJ)": 1.72}}, "landing_from_below": {"height_A": -1.6, "nearest_neighbours_A": {"B": [1.22]}, "moment_in_the_guest's_paw_sphere_muB": 0.0, "guest_bader_charge_e": -0.64, "largest_move_of_a_sheet_atom_A": 0.62, "cell_moment_muB": {"r²SCAN+rVV10": 1.0, "HSE06+D3(BJ)": 1.0, "rev-vdW-DF2": 1.0, "RPBE+D3(0)": 1.0}, "gap_between_the_cells_levels_at_Γ_eV": {"r²SCAN+rVV10": 0.21, "HSE06+D3(BJ)": 0.41}}, "deepest_minimum": {"height_A": -1.33, "nearest_neighbours_A": {"N": [1.01]}, "moment_in_the_guest's_paw_sphere_muB": 0.0, "guest_bader_charge_e": 0.45, "largest_move_of_a_sheet_atom_A": 0.92, "sheet_bonds_opened": ["N–N from 1.43 to 2.40 Å"], "cell_moment_muB": {"r²SCAN+rVV10": 1.0, "HSE06+D3(BJ)": 1.0, "rev-vdW-DF2": 1.0, "RPBE+D3(0)": 1.0}, "gap_between_the_cells_levels_at_Γ_eV": {"r²SCAN+rVV10": 1.66, "HSE06+D3(BJ)": 2.6}}, "top_of_the_path": {"height_A": 1.51, "nearest_neighbours_A": {"N": [1.26]}, "moment_in_the_guest's_paw_sphere_muB": 0.13, "guest_bader_charge_e": 0.04, "largest_move_of_a_sheet_atom_A": 0.55, "cell_moment_muB": {"r²SCAN+rVV10": 1.0, "HSE06+D3(BJ)": 1.0, "rev-vdW-DF2": 1.0, "RPBE+D3(0)": 1.0}, "gap_between_the_cells_levels_at_Γ_eV": {"r²SCAN+rVV10": 0.81, "HSE06+D3(BJ)": 1.14}, "energy_of_deforming_the_sheet_alone_eV": 0.58}, "held_in_the_widest_channel": {"about": "In r²SCAN+rVV10 on the quicker settings, with the atom held at the height at which that is narrowest, and all else roughly relaxed on a spring. It needn't be a minimum or a saddle.", "over_the_free_atom_eV": 2.74}, "path": {"about": "From above to below, in r²SCAN+rVV10 on the quicker settings. Energies count from the landing from above, and the images' include the smearing's entropy. Images are only roughly relaxed, on springs, and can lie a few per cent over a saddle. Of two humps in a hop that mirror each other only one was climbed.", "steps": [{"minimum_eV": 0.0, "height_A": 1.59, "nearest_neighbours_A": {"B": [1.26]}}, {"hop": "climbed", "top_eV": 1.09, "images_height_A": [1.59, 1.54, 1.5, 1.77, 1.51, 1.36, 1.39], "images_eV": [0.0, 0.05, 0.23, 0.47, 1.09, 1.04, 1.0], "images_cell_moment_muB": [1.0, 1.0, 1.0, 1.0, 1.0, 1.0, 1.0]}, {"minimum_eV": 1.0, "height_A": 1.39, "nearest_neighbours_A": {"N": [1.06]}}, {"hop": "climbed", "top_eV": "at one of its ends", "images_height_A": [1.39, 1.4, 1.32, 1.42, 1.47, 1.41, 1.31, 1.19, 1.05], "images_eV": [1.0, 1.02, 0.65, 0.01, -0.3, -0.48, -0.59, -0.66, -0.69], "images_cell_moment_muB": [1.0, 1.0, 1.0, 1.0, 1.0, 1.0, 1.0, 1.0, 1.0]}, {"minimum_eV": -0.69, "height_A": 1.05, "nearest_neighbours_A": {"N": [1.0]}}, {"hop": "climbed", "top_eV": -0.4, "images_height_A": [1.05, 0.65, 0.24, -0.04, -0.6, -0.94, -1.33], "images_eV": [-0.69, -0.61, -0.45, -0.4, -0.46, -0.79, -0.93], "images_cell_moment_muB": [1.0, 1.0, 1.0, 1.0, 1.0, 1.0, 1.0]}, {"minimum_eV": -0.93, "height_A": -1.33, "nearest_neighbours_A": {"N": [1.01]}}, {"hop": "it gave no reliable top, but its images lie well under the highest hop's", "highest_image_eV": 0.58}, {"minimum_eV": 0.29, "height_A": -1.6, "nearest_neighbours_A": {"B": [1.22]}}], "crosses_this_far_from_the_axis_A": 1.1}, "structures": {"about": "Cartesian positions in Å, from r²SCAN+rVV10, of the guest and then of 30 of the sheet's atoms about its way.", "cell": [[13.247, 0.0, 0.0], [0.0, 19.329, 0.0], [0.0, 0.0, 14.0]], "empty": ["N -3.32 2.40 -0.70", "B -2.83 1.11 -0.95", "B -5.09 0.00 -0.81", "N -1.46 0.72 -0.90", "N 0.97 1.36 -0.64", "B -0.44 1.68 -0.65", "B -0.01 4.13 -0.19", "N -0.94 3.06 -0.45", "B -2.35 3.40 -0.41", "N 1.41 3.85 -0.25", "B 1.87 2.52 -0.55", "B 3.79 -1.11 -0.94", "B -2.35 -3.40 -0.41", "B -4.75 -2.52 -0.54", "B -4.75 2.52 -0.55", "N 3.30 2.40 -0.70", "N -0.94 -3.06 -0.45", "N 2.93 0.00 -1.08", "B 3.79 1.11 -0.95", "B -0.01 -4.13 -0.19", "N -1.46 -0.72 -0.90", "B -0.44 -1.68 -0.65", "N 0.97 -1.36 -0.64", "B 1.53 0.00 -0.81", "N 1.41 -3.85 -0.25", "B 1.87 -2.52 -0.54", "N 3.30 -2.40 -0.70", "N -3.32 -2.40 -0.70", "B -2.83 -1.11 -0.95", "N -3.70 0.00 -1.08"], "landing_from_above": ["H -0.64 -1.15 1.03", "N -3.33 2.39 -0.77", "B -2.86 1.11 -1.03", "B -5.10 0.00 -0.87", "N -1.47 0.70 -0.91", "N 0.97 1.35 -0.62", "B -0.43 1.68 -0.64", "B 0.00 4.12 -0.18", "N -0.94 3.04 -0.45", "B -2.35 3.39 -0.44", "N 1.40 3.84 -0.24", "B 1.88 2.51 -0.54", "B 3.79 -1.12 -1.02", "B -2.33 -3.37 -0.25", "B -4.75 -2.51 -0.49", "B -4.76 2.52 -0.61", "N 3.30 2.38 -0.72", "N -0.94 -3.02 -0.21", "N 2.93 -0.01 -1.16", "B 3.78 1.10 -1.00", "B -0.01 -4.10 -0.05", "N -1.45 -0.67 -0.88", "B -0.44 -1.57 -0.14", "N 1.00 -1.34 -0.55", "B 1.55 -0.03 -0.79", "N 1.41 -3.83 -0.15", "B 1.87 -2.51 -0.51", "N 3.30 -2.40 -0.76", "N -3.31 -2.36 -0.58", "B -2.84 -1.10 -0.95", "N -3.70 -0.01 -1.19"], "landing_from_below": ["H 0.98 -0.01 -2.55", "N -3.32 2.38 -0.68", "B -2.84 1.10 -0.96", "B -5.09 0.00 -0.80", "N -1.45 0.69 -0.92", "N 0.97 1.39 -0.75", "B -0.40 1.69 -0.69", "B 0.00 4.12 -0.16", "N -0.94 3.05 -0.42", "B -2.34 3.39 -0.38", "N 1.41 3.84 -0.23", "B 1.87 2.51 -0.59", "B 3.76 -1.09 -1.07", "B -2.34 -3.39 -0.34", "B -4.75 -2.51 -0.49", "B -4.75 2.51 -0.52", "N 3.30 2.38 -0.78", "N -0.94 -3.05 -0.39", "N 2.95 0.00 -1.38", "B 3.76 1.09 -1.08", "B 0.00 -4.12 -0.13", "N -1.45 -0.70 -0.90", "B -0.41 -1.69 -0.67", "N 0.97 -1.39 -0.74", "B 1.44 0.00 -1.42", "N 1.41 -3.84 -0.19", "B 1.87 -2.51 -0.57", "N 3.30 -2.39 -0.75", "N -3.32 -2.38 -0.64", "B -2.84 -1.11 -0.95", "N -3.70 0.00 -1.11"], "deepest_minimum": ["H -1.15 0.12 -2.16", "N -3.32 2.41 -0.96", "B -2.82 1.14 -1.35", "B -5.04 0.00 -0.83", "N -1.44 1.01 -1.77", "N 0.92 1.38 -0.88", "B -0.46 1.81 -1.09", "B -0.01 4.15 -0.32", "N -0.94 3.12 -0.67", "B -2.36 3.43 -0.64", "N 1.40 3.86 -0.38", "B 1.86 2.52 -0.69", "B 3.78 -1.13 -0.97", "B -2.35 -3.34 0.01", "B -4.74 -2.48 -0.28", "B -4.74 2.52 -0.69", "N 3.29 2.38 -0.79", "N -0.93 -3.05 -0.08", "N 2.91 -0.02 -1.11", "B 3.78 1.09 -1.00", "B 0.00 -4.14 0.02", "N -1.46 -0.72 -0.10", "B -0.44 -1.69 -0.28", "N 0.94 -1.37 -0.61", "B 1.50 0.00 -0.89", "N 1.41 -3.86 -0.15", "B 1.86 -2.53 -0.52", "N 3.29 -2.42 -0.72", "N -3.32 -2.29 -0.19", "B -2.80 -1.00 -0.49", "N -3.63 -0.02 -1.12"], "top_of_the_path": ["H -1.51 -0.53 0.90", "N -3.32 2.41 -0.80", "B -2.82 1.11 -0.91", "B -5.09 0.00 -0.80", "N -1.45 0.72 -0.77", "N 0.97 1.36 -0.58", "B -0.43 1.70 -0.57", "B 0.00 4.14 -0.20", "N -0.93 3.08 -0.47", "B -2.34 3.42 -0.49", "N 1.41 3.85 -0.22", "B 1.88 2.52 -0.50", "B 3.78 -1.12 -1.01", "B -2.35 -3.40 -0.26", "B -4.76 -2.51 -0.46", "B -4.74 2.54 -0.64", "N 3.30 2.39 -0.65", "N -0.94 -3.06 -0.38", "N 2.92 0.00 -1.08", "B 3.79 1.10 -0.92", "B -0.01 -4.14 -0.19", "N -1.47 -0.66 -0.35", "B -0.45 -1.71 -0.63", "N 0.95 -1.37 -0.71", "B 1.53 0.00 -0.80", "N 1.40 -3.87 -0.32", "B 1.87 -2.54 -0.64", "N 3.29 -2.41 -0.81", "N -3.33 -2.37 -0.50", "B -2.84 -1.10 -0.75", "N -3.68 -0.01 -1.00"]}, "run_times": ["r²SCAN+rVV10 relaxations of the perfect sheet's unit in VASP, at eight lattice constants (2 atoms): 412 s on 8 vCPUs (AMD EPYC).", "r²SCAN+rVV10 relaxation in VASP, with any trials of other spin states, 13 runs (96 to 97 atoms): 945 to 18,902 s each on 16 vCPUs (AMD EPYC, Intel Xeon).", "a search for resting places and paths, by the learned potential PET-MAD-S 1.6 (97 atoms): 1,146 s on 8 vCPUs (AMD EPYC).", "r²SCAN+rVV10 relaxation of one image across its path, in VASP, 48 runs (97 atoms): 642 to 6,251 s each on 16 vCPUs (AMD EPYC, Intel Xeon).", "r²SCAN+rVV10 search for a saddle in VASP, which didn't settle, 5 runs (97 atoms): 4,045 to 20,824 s each on 16 vCPUs (AMD EPYC, Intel Xeon).", "r²SCAN+rVV10 search for a saddle in VASP, with the guest's vibrations and any trials of other spin states there, 4 runs (97 atoms): 5,888 to 12,588 s each on 16 vCPUs (AMD EPYC).", "single points in VASP, with any trials of other spin states, by r²SCAN+rVV10, rev-vdW-DF2, RPBE+D3(0), 5 runs (96 to 97 atoms): 620 to 1,855 s each on 16 vCPUs (AMD EPYC, Intel Xeon).", "single points in VASP, with any trials of other spin states, by r²SCAN+rVV10, HSE06+D3(BJ), 5 runs (96 to 97 atoms): 684 to 1,281 s each on 32 vCPUs (AMD EPYC, Intel Xeon).", "single points in VASP, with any trials of other spin states, by r²SCAN+rVV10 (96 atoms): 366 s on 16 vCPUs (Intel Xeon).", "the guest's vibrations by finite differences, in r²SCAN+rVV10, in VASP (97 atoms): 1,062 s on 16 vCPUs (Intel Xeon).", "single points in VASP, with any trials of other spin states, by r²SCAN+rVV10, rev-vdW-DF2, RPBE+D3(0), 2 runs (1 to 2 atoms): 129 to 309 s each on 8 vCPUs (AMD EPYC).", "single points in VASP, with any trials of other spin states, by r²SCAN+rVV10, HSE06+D3(BJ), 2 runs (1 to 2 atoms): 97 to 186 s each on 8 vCPUs (AMD EPYC).", "single points in VASP, with any trials of other spin states, by r²SCAN+rVV10 (1 atoms): 94 s on 8 vCPUs (AMD EPYC).", "r²SCAN+rVV10 relaxation in VASP, with any trials of other spin states (2 atoms): 126 s on 8 vCPUs (AMD EPYC)."]}